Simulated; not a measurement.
{"formula": "Sc3MgIn", "space_group": "Cmcm", "property": "relaxed structure and formation energy", "method": {"name": "r²SCAN", "program": "dft", "known_error": "On alloys and other crystals with few anions or none in our tests, it missed measured formation enthalpies by 0.05 eV per atom and volumes by 1.5% on average. Its competing phases and elements may have used any of our builds. Put on one zero, their energies agreed within 0.13 meV per atom in nine of ten, but about one magnetic run in fifty ended in another state."}, "notes": ["A learned potential took the relaxation's first steps, and DFT finished it. No distortion of lower symmetry was looked for, except any that an order of spins or orbitals brings, so the crystal may be unstable against one.", "The hull is built from a list of measured and predicted phases of these elements, in the same method. Most of those were relaxed by a learned potential and then loosely by DFT, which in a few left the potential's cell as it was.", "In our tests the cohesive energies of 22 transition metals missed by 0.4 eV per atom on average, and a compound carries its elements' errors in proportion.", "The states at the Fermi level are averaged over about 0.1 eV.", "A label such as Sc1 counts that element's sites, in the structure's order.", "The formation energy is relative to hcp Sc (ferromagnetic in r²SCAN, unlike the real metal; the moments lower that metal by about 40 meV per Sc atom), hcp Mg and tetragonal In.", "Our list of phases has no other structure of this formula, so none was compared.", "r²SCAN can give a metal moments that are too large, or that the real one lacks, and can choose the wrong order."], "caution": "Some of these results are doubtful; see the notes after them.", "structure": {"cell": {"a": 4.846, "b": 19.636, "c": 4.846}, "sites": [["Sc", "4c", 0, 0.0532, 0.25], ["Sc", "4c", 0, 0.2498, 0.25], ["Sc", "4c", 0, 0.4454, 0.25], ["Mg", "4c", 0, 0.8484, 0.25], ["In", "4c", 0, 0.6539, 0.25]], "relaxed_in": "r²SCAN", "before_relaxation": {"source": "a calculated one from the Alexandria database", "space_group": "Cmcm", "cell": {"a": 4.696, "b": 20.936, "c": 4.693}, "sites": [["Sc", "4c", 0, 0.0513, 0.25], ["Sc", "4c", 0, 0.25, 0.25], ["Sc", "4c", 0, 0.446, 0.25], ["Mg", "4c", 0, 0.8492, 0.25], ["In", "4c", 0, 0.6534, 0.25]]}}, "values": {"formation_energy_eV_per_atom": -0.289, "energy_above_hull_meV_per_atom": 19, "cohesive_energy_eV_per_atom": 3.53, "band_gap_eV": 0.0, "states_at_fermi_level_per_eV_per_atom": 0.66, "unenhanced_sommerfeld_coefficient_mJ_per_K2_per_mol_of_atoms": 1.55, "density_g_per_cm3": 3.95, "volume_Å3_per_atom": 23.06, "magnetic_order": "ferrimagnetic", "kind_of_order_is_decided_in_this_method": false, "net_moment_μB_per_formula_unit": 0.79, "dimensions_of_bonding": 3, "is_polar": false, "nearest_neighbours_Å": {"Sc–In": 3.07, "Sc–Mg": 3.08}, "neighbours": {"Sc1": "2 Mg at 3.10 Å, 2 In at 3.13 Å and 8 Sc (2 at 3.20, 2 at 3.22 and 4 at 3.43 Å)", "Sc2": "4 In at 3.07 Å, 4 Mg at 3.10 Å and 4 Sc at 3.43 Å", "Sc3": "2 Mg at 3.08 Å, 2 In at 3.11 Å and 8 Sc (2 at 3.22, 2 at 3.24 and 4 at 3.43 Å)", "Mg": "8 Sc (2 at 3.08 and 6 at 3.10 Å) and 4 In at 3.43 Å", "In": "8 Sc (4 at 3.07, 2 at 3.11 and 2 at 3.13 Å) and 4 Mg at 3.43 Å"}, "lowest_mixture_of_other_formulas": [{"formula": "Sc3In", "space_group": "P6_3/mmc", "share_of_atoms": 0.533, "formation_energy_eV_per_atom": -0.382, "structure_is_from": "the Materials Project"}, {"formula": "ScMg3", "space_group": "P6_3/mmc", "share_of_atoms": 0.267, "formation_energy_eV_per_atom": -0.033, "structure_is_from": "the Materials Project"}, {"formula": "Sc2In", "space_group": "P6_3/mmc", "share_of_atoms": 0.2, "formation_energy_eV_per_atom": -0.477, "structure_is_from": "the Materials Project"}], "energy_above_that_mixture_meV_per_atom": 19}, "notes_on_the_results": {"notes": ["The magnetic order is undecided, since the lowest states are too close to rank with confidence."]}, "run_times": {"relaxation_and_ground_state": ["The learned potential PET-MAD, first guess at the structure, which DFT may not use (10 atoms): 10 s on 4 vCPUs (AMD EPYC).", "r²SCAN single point (10 atoms, 48 k-points, spin-polarised): 17 s on 4 vCPUs (Intel Xeon 6975P-C).", "r²SCAN single point (10 atoms, 384 k-points, spin-polarised): 13 s on 16 vCPUs (AMD EPYC).", "r²SCAN relaxation, 2 runs (10 atoms, 160 k-points, spin-polarised): 38 s (5 steps) and 2.4 min (7 steps) on 4 vCPUs (AMD EPYC).", "r²SCAN single point, 13 runs (10 atoms, light settings): from 15 s (216 k-points) to 55 s (216 k-points, spin-polarised) on 4 vCPUs (AMD EPYC), summing to 8.2 min.", "r²SCAN single point, 27 runs (spin-polarised): from 11 s (20 atoms, 100 k-points, light settings) to 67 s (20 atoms, 108 k-points, light settings) on 16 vCPUs (AMD EPYC), summing to 13 min.", "r²SCAN single point, 4 runs (10 atoms, 216 k-points, spin-polarised, light settings): 1.7 to 4.4 min each on 4 vCPUs (AMD EPYC), summing to 10 min.", "r²SCAN single point with band energies (10 atoms, 384 k-points, bands at 202 k-points, spin-polarised): 86 s on 4 vCPUs (Intel Xeon 6975P-C).", "Together these used 5.1 vCPU-hours."]}}